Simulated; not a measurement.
{"formula": "SrCrO4", "space_group": "P2_1/c", "property": "relaxed structure and ground state", "method": {"name": "BEEF-vdW", "program": "VASP 6.6.1", "in_general": "The crystal is relaxed with density functional theory in VASP, a plane-wave PAW code, using BEEF-vdW, a nonlocal van der Waals functional that was trained on molecules, solids and surfaces, with spin. DFT starts from a learned potential's guess (PET-MAD or PET-OMat) where that lies near the starting structure, and from the starting structure too where the guess goes far. A few collinear magnetic orders are tried wherever a moment survives, and the relaxation keeps the starting symmetry unless such an order lowers it. All this is at 0 K, for perfectly ordered crystals, without zero-point energy, spin–orbit coupling or a Hubbard U. VASP gives the energies, forces and stresses, and our own optimiser moves the atoms and the cell, with the stress corrected for the finite cutoff."}, "values": {"volume_Å3_per_atom": 15.35, "density_g_per_cm3": 3.67, "formation_energy_eV_per_atom": -2.467, "band_gap_eV": 2.76, "least_direct_gap_eV": 2.79, "magnetic_order": "none"}, "structure": {"cell": {"a": 6.898, "b": 7.551, "c": 8.77, "beta": 126.26}, "sites": [["Sr", "4e", 0.1795, 0.1551, 0.275], ["Cr", "4e", 0.3094, 0.6623, 0.1973], ["O", "4e", 0.1246, 0.664, 0.6188], ["O", "4e", 0.1933, 0.5056, 0.2536], ["O", "4e", 0.3328, 0.5965, 0.0295], ["O", "4e", 0.4151, 0.2149, 0.1218]], "relaxed_in": "BEEF-vdW", "starting_structure": "a measured one from the Crystallography Open Database", "before_relaxation": {"space_group": "P2_1/c", "cell": {"a": 6.741, "b": 7.375, "c": 8.591, "beta": 126.77}, "sites": [["Sr", "4e", 0.1699, 0.159, 0.2719], ["Cr", "4e", 0.3108, 0.6649, 0.1977], ["O", "4e", 0.1177, 0.6627, 0.6201], ["O", "4e", 0.2022, 0.5055, 0.2584], ["O", "4e", 0.3275, 0.6012, 0.0256], ["O", "4e", 0.4105, 0.2179, 0.1224]]}}, "measured": ["Measured at an unlisted temperature: a = 6.741 Å, b = 7.375 Å, c = 8.591 Å and β = 126.77° (Effenberger and Pertlik, Zeitschrift für Kristallographie, 1986; COD 9014695). The relaxed volume is 7.7% larger. In the measured cell, the relaxed fractional coordinates put every atom within 0.07 Å of its measured place."], "notes_on_the_results": {"notes": ["Relaxed SrCrO₄: space group P2_1/c, 24 atoms in the primitive cell, 15.35 Å³ per atom, 3.67 g/cm³", "Neighbours: Sr has 9 O at 2.63 to 3.07 Å [1 more O at 3.46 Å]. Cr has 4 O (2 at 1.65, 1 at 1.66 and 1 at 1.67 Å) [CrO₄ tetrahedron, angles 105 to 112°]. O1 has 1 Cr at 1.67 Å and 3 Sr (1 at 2.69, 1 at 2.79 and 1 at 3.07 Å). O2 has 1 Cr at 1.66 Å and 2 Sr at 2.66 and 2.68 Å. O3 has 1 Cr at 1.65 Å and 2 Sr at 2.63 and 2.76 Å. O4 has 1 Cr at 1.65 Å and 2 Sr at 2.65 and 2.69 Å. The shortest Sr–Cr distance is 3.39 Å.", "Formation energy: −2.467 eV per atom, from fcc Sr (space group Fm-3m), antiferromagnetic bcc Cr (space group Im-3m) and O₂ molecules.", "Magnetism: no moments survive from a start with parallel spins.", "Band gap (BEEF-vdW): 2.76 eV, indirect, from the zone-boundary point k = (0.5, 0, 0) to a point near k = (0.11, 0.12, 0.17). The least direct gap is 2.79 eV, at the zone-boundary point k = (0.5, 0, 0). Here k is in the reciprocal axes of the conventional cell."]}, "run_times": {"this_calculation": ["The learned potential PET-OMat, first guess at the structure, which DFT may not use (24 atoms): 11 s on 4 vCPUs (AMD EPYC).", "VASP, BEEF-vdW single point, 2 runs (24 atoms): 2.6 min (16 k-points, spin-polarised, light settings) and 6.6 min (60 k-points) on 32 vCPUs (AMD EPYC).", "The learned potential PET-OMat, finite-difference Hessian to precondition DFT's relaxation (24 atoms): 12 s on 4 vCPUs (AMD EPYC).", "VASP, BEEF-vdW relaxation (24 atoms, 16 k-points, 3 steps): 6.1 min on 32 vCPUs (AMD EPYC).", "VASP, BEEF-vdW single point with band energies (24 atoms, 30 k-points, bands at 107 k-points): 7.8 min on 32 vCPUs (AMD EPYC).", "Together these used 12 vCPU-hours."]}}